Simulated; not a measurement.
{"formula": "HfZrO4", "space_group": "P-4m2", "property": "point defect", "of": {"defect": "Gd on Zr's site"}, "method": {"name": "r²SCAN supercell at one k-point, searched from several starting structures in PBEsol, relaxed in VASP, given its energies by single points in our DFT code, corrected for its size, and set against HSE06's band edges, with the 4f electrons of Gd held in the core, as many as Gd³⁺ has, but only in VASP", "program": "VASP 6.6.1 for the supercells' structures, with our DFT code for their energies, our DFT code for the band edges and the permittivity, and pydefect 0.10.1 for the correction", "known_error": "This sort of defect wasn't checked systematically, but donors' levels deeper than 0.1 eV were 0.4 eV from measured ones on average, and anion vacancies' 0.6 eV; any level at which the 4f shell of Gd gains or loses an electron is missing, and so is any charge that needs one; formation energies were 0.5 eV off for Schottky and Frenkel pairs, nearly all in halides, and a like calculation of neutral oxygen vacancies was 0.8 eV off. All those tests but the oxygen vacancies' had VASP's energies for the supercells, and not our DFT code's. The cells weren't relaxed again in our DFT code, which would usually change the energies only slightly."}, "notes": ["Charges from +1 to −1 were calculated, in a supercell of 60 atoms whose images lie 9.6 Å apart. There, at one mean-value k-point, away from Γ, VASP relaxed eight defect structures with PBEsol, and then, with r²SCAN, the best at each charge that the defect held. A relaxation stops, often at its first step in the second functional, once it is predicted to gain under 4 meV more in the first or 8 meV in the second, and that gain is counted. One that runs out of steps may have up to 50 meV left. The size correction (after Kumagai and Oba) uses a static permittivity of 17 to 104 by axis.", "This Gd has no valence electron left to give once the defect's charge is −1, so at +1 the further holes are on the host's atoms, some of which may have formed a new bond. Only the nearest neighbours are listed, so longer bonds may be left out. HSE06 often makes so wide a gap too narrow, by a few tenths of an eV or, in the widest, by over 2 eV, so levels may lie further from one edge or both than is given, and one just inside the true gap may be missed. The edges' error also passes into the formation energies of charged states, and of those with a shallow or localised carrier.", "The remaining notes are on the crystal's structure and ground state.", "The gap in r²SCAN is typically 20 to 30% too narrow, by our tests."], "caution": "Some of these results are doubtful; see the notes after them.", "values": {"host_band_gap_eV": 5.96, "stable_charges": [1, -1], "further_charges_may_be_stable": true, "transition_levels": [{"charges": "+1/-1", "above_valence_band_eV": null, "below_conduction_band_eV": null}], "formation_energy_with_fermi_level_at_valence_band_top_eV": {"+1": null, "-1": 2.71}, "formation_energy_with_fermi_level_in_mid_gap_eV": -0.27, "growth_for_these_energies": {"favours_the_defect": "most", "chemical_potentials_from_elements_at_0_K_eV": {"Gd": -7.84, "Zr": -9.03}, "in_equilibrium_with": ["the phases into which the crystal would decompose, in its place", "O₂ gas at 1000 K and 1 bar", "solid Gd₂Hf₂O₇ from the Materials Project"]}}, "structure": {"cell": {"a": 3.589, "c": 5.215}, "sites": [["Hf", "1a", 0, 0, 0], ["Zr", "1c", 0.5, 0.5, 0.5], ["O", "2g", 0, 0.5, 0.1951], ["O", "2g", 0, 0.5, 0.6979]], "relaxed_in": "r²SCAN", "starting_structure": "an ordered model of a disordered alloy, made by putting other elements into a structure from the Materials Project or the Crystallography Open Database and relaxing it with the learned potential PET-OMat"}, "ground_state": {"method": "r²SCAN", "program": "our DFT code", "energy_above_hull_meV_per_atom": 38, "magnetic_order": "none"}, "notes_on_the_results": {"notes": ["Aligned by the mean electrostatic potential, HSE06's valence-band top lies 0.69 eV below r²SCAN's, and its conduction-band bottom 0.43 eV above r²SCAN's, whose gap is 4.84 eV with the supercell's settings. These values leave out spin–orbit coupling, which hardly changes the ground state's gap. Unless it is said below, a deep level stays put while those edges move, so its depth changes by that edge's shift.", "The formation energies and levels are from single points in our DFT code with r²SCAN, at the same k-point, on the structures that VASP relaxed: the perfect cell's and the defect's at charges of +1, 0 and −1. The elements' energies are our DFT code's too, as the chemical potentials are. The structures, the spins, the orbitals that decide which states count, the trapped hole's binding and the relaxation that follows a capture are VASP's. So are r²SCAN's own gap and band edges above. In our DFT code, Gd's seven 4f electrons are in the valence, with their spins parallel to any others.", "At a charge of −1, it has 8 O at 2.24 to 2.44 Å, where Zr had 8 O at 2.07 to 2.40 Å. At a charge of +1, it has 7 O at 2.16 to 2.40 Å, where Zr had 8 O at 2.07 to 2.40 Å (of which 1 O is now 2.70 Å away), and lies 0.3 Å off the site, and one O atom has moved 1.3 Å off its site.", "These energies put the crystal 38 meV per atom above its competing phases of other formulas, so it is taken as level with them, which narrows the chemical potentials' range or fixes them.", "The following capture's numbers are only for information, and aren't settled, since one of its two states is never stable. At a charge of 0 the defect can capture an electron from the conduction-band bottom, which frees 5.08 eV. The atoms then move, by 3.3 amu^½ Å in mass-weighted distance, and give 1.45 eV to phonons, so the emission peaks at 3.63 eV. Of that relaxation, 0.40 eV is the correction for the cell's size, mostly for the ions' polarisation beyond it. The motion and its forces are only those within the cell. By the forces that set off that motion, the phonons' mean energy is 54 meV, and so the Huang–Rhys factor is 27. That makes the band 0.66 eV wide at half its height in the cold, and 0.75 eV at 300 K. The two states' parabolas cross 2.3 eV up, which is the classical barrier to capture without light. Any error in HSE06's gap passes into these energies. This capture is at the level (0/−1), 0.87 eV above the valence-band top and 5.08 eV below the conduction-band bottom. That isn't among the levels above, since the state at a charge of 0 misses being stable by 0.10 eV where it comes nearest. In that state the hole traps itself. It is shared by two O, which close from 2.57 to 2.25 Å and hold 45% and 29% of its orbital.", "In VASP the 4f electrons of Gd are held in the core, so any band edge, level or trapping that they would bring is left out.", "With the Fermi level at the valence-band top, the formation energy is 1.84 eV at a charge of 0. By these runs that charge is never stable.", "O₂ is taken as no richer than at 1000 K and 1 bar, and all else is at 0 K. With the Fermi level less than 3.25 eV below the conduction-band bottom its energy is below zero, so it would form until it had pushed the Fermi level back.", "With two or more holes, this defect may have a lower structure than the search found, since two O atoms can then bond, and not every pair was tried. So the values that this is likeliest to change aren't given, and the others are for the structures that were found."]}, "run_times": {"this_property": ["Our DFT code, r²SCAN single point, 5 runs: from 4 s (6 atoms, 150 k-points) to 1.8 min (60 atoms, 1 k-point, spin-polarised, charged cell) on 4 vCPUs, summing to 4.1 min.", "Our DFT code, HSE06 single point with band energies (6 atoms, 72 k-points, bands at 2 k-points): 11 s on 16 vCPUs (AMD EPYC).", "Our DFT code, r²SCAN single point with band energies (6 atoms, 256 k-points, bands at 4 k-points): 5 s on 4 vCPUs (AMD EPYC).", "Our DFT code, r²SCAN DFPT Γ-point phonons, permittivity and Born charges with their ground state (6 atoms, 150 k-points, further k-points of its own for the field's response): 18 s on 4 vCPUs (AMD EPYC).", "pydefect, finite-size charge corrections, 14 runs: 2 to 3 s each on 4 vCPUs (AMD EPYC), summing to 31 s.", "Its runs, timed or not, include those on the perfect crystal, and any on an element, but not those behind its hull of competing phases."]}}